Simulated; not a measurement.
{"formula": "Zn4P6ON12", "space_group": "I-43m", "property": "point defect", "of": {"defect": "Li on Zn's site"}, "method": {"name": "r²SCAN supercell at one k-point, searched from several starting structures in PBEsol, corrected for its size, and set against HSE06's band edges", "program": "VASP 6.6.1, with our DFT code for the band edges and the permittivity, and pydefect 0.10.1 for the correction", "known_error": "Twenty-four acceptors' levels were 0.26 eV from measured ones on average, and mostly too deep; formation energies were 0.5 eV off for Schottky and Frenkel pairs, nearly all in halides, and a like calculation of neutral oxygen vacancies was 0.8 eV off."}, "notes": ["Charges from +1 to −1 were calculated, in a supercell of 92 atoms whose images lie 11.3 Å apart. There, at one mean-value k-point, away from Γ, VASP relaxed eight defect structures with PBEsol, and then, with r²SCAN, the best at each charge that the defect held. A relaxation stops, often at its first step in the second functional, once it is predicted to gain under 4 meV more in the first or 8 meV in the second, and that gain is counted. One that runs out of steps may have up to 50 meV left. The size correction (after Kumagai and Oba) uses a static permittivity of 8.6.", "The remaining notes are on the crystal's structure and ground state.", "The gap in r²SCAN is typically 20 to 30% too narrow, by our tests."], "caution": "Some of these results are doubtful; see the notes after them.", "values": {"host_band_gap_eV": 4.64, "stable_charges": [0, -1], "transition_levels": [{"charges": "0/-1", "above_valence_band_eV": 0.89, "below_conduction_band_eV": 3.75}], "formation_energy_with_fermi_level_at_valence_band_top_eV": {"+1": 3.78, "0": 2.86, "-1": 3.75}, "formation_energy_with_fermi_level_in_mid_gap_eV": 1.43, "growth_for_these_energies": {"chemical_potentials_from_elements_at_0_K_eV": {"Li": -2.62, "Zn": -0.29}, "in_equilibrium_with": ["solid Zn₂PN₃ from the Materials Project", "solid Zn₃(PO₄)₂ from the Materials Project", "solid ZnP₂ from the Materials Project", "solid LiZnPO₄ from the Materials Project"]}, "unpaired_electrons": {"0": 1, "-1": 0}}, "structure": {"cell": {"a": 8.023}, "sites": [["Zn", "8c", 0.1483, 0.1483, 0.1483], ["P", "12d", 0.25, 0.5, 0], ["O", "2a", 0, 0, 0], ["N", "24g", 0.1374, 0.1374, 0.4015]], "relaxed_in": "r²SCAN", "starting_structure": "a calculated one from the Materials Project"}, "ground_state": {"method": "r²SCAN", "program": "our DFT code", "energy_above_hull_meV_per_atom": 0, "magnetic_order": "none"}, "notes_on_the_results": {"notes": ["Aligned by the mean electrostatic potential, HSE06's valence-band top lies 0.68 eV below r²SCAN's, and its conduction-band bottom 0.44 eV above r²SCAN's, whose gap is 3.53 eV with the supercell's settings. Unless it is said below, a deep level stays put while those edges move, so its depth changes by that edge's shift.", "At a charge of −1, it has 3 N at 2.07 Å and 1 O at 2.21 Å, where Zn had 3 N at 2.03 Å and 1 O at 2.06 Å. At a charge of 0, with one unpaired electron and 48% of the atoms' spin on six N, it has 3 N at 2.08 to 2.11 Å and 1 O at 2.15 Å, where Zn had 3 N at 2.03 Å and 1 O at 2.06 Å.", "By these energies the crystal can't form from N₂ and O₂ at 1000 K and 1 bar (−1.03 eV for N and −1.10 eV for O), so the growth that needs the least of those gases is taken, whether or not it is the best.", "The following capture's numbers are only for information, and aren't settled, since its level may in truth be shallow. At a charge of 0 the defect can capture an electron from the conduction-band bottom, which frees 3.74 eV. The atoms then move, by 0.4 amu^½ Å in mass-weighted distance, and give 0.27 eV to phonons, so the emission peaks at 3.47 eV. Of that relaxation, 0.20 eV is the correction for the cell's size, mostly for the ions' polarisation beyond it. The motion and its forces are only those within the cell. They relax too little within the cell for the phonons' energy to be told from noise, but by a classical estimate the band is 0.28 eV wide at half its height at 300 K. As it came, that energy is 95 meV, for a Huang–Rhys factor of 2.9, which is only for information. The two states' parabolas cross 11.0 eV up, which is the classical barrier to capture without light. Any error in HSE06's gap passes into these energies.", "At a charge of +1 at least one starting structure didn't settle, or rearranged the whole cell, and is left out.", "With the Fermi level less than 0.89 eV below the conduction-band bottom its energy is below zero, so it would form until it had pushed the Fermi level back.", "At a charge of +1, where it isn't stable, the last carriers may be the band's own, which only so small a cell holds near the defect. The depth of the level (0/−1) is nearly all the valence-band top's move to HSE06's and the size correction, so it may in truth be shallow. Only the nearest neighbours are listed, so longer bonds may be left out. HSE06 often makes so wide a gap too narrow, by a few tenths of an eV or, in the widest, by over 2 eV, so levels may lie further from one edge or both than is given, and one just inside the true gap may be missed. The edges' error also passes into the formation energies of charged states, and of those with a shallow or localised carrier."]}, "run_times": {"this_property": ["Our DFT code, r²SCAN single point (23 atoms, 32 k-points): 6 s on 4 vCPUs (Intel Xeon 6975P-C).", "Our DFT code, HSE06 single point with band energies (23 atoms, 3×3×3 k-mesh, bands at 4 k-points): 37 s on 16 vCPUs (AMD EPYC).", "Our DFT code, r²SCAN single point with band energies (23 atoms, 5×5×5 k-mesh, bands at 4 k-points): 12 s on 4 vCPUs (Intel Xeon 6975P-C).", "Our DFT code, r²SCAN DFPT Γ-point phonons, permittivity and Born charges with their ground state (23 atoms, 32 k-points, further k-points of its own for the field's response): 49 s on 16 vCPUs (AMD EPYC).", "pydefect, finite-size charge corrections, 14 runs: 2 to 4 s each on 4 vCPUs, summing to 32 s.", "Its runs, timed or not, include those on the perfect crystal, and any on an element, but not those behind its hull of competing phases."]}}